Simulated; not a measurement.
{"formula": "Na2AcInS4", "space_group": "Imma", "property": "Bader charges", "method": {"name": "r²SCAN, with Bader's analysis of the density", "program": "our DFT code", "known_error": "In our tests on over 100 crystals, our DFT code's and VASP's mean charges of an element differed by 0.01 e in the median, and by about 0.3 e at most, in perchlorates, where our DFT code's match a calculation with all the electrons."}, "notes": ["Sites are numbered by element in the order of the structure's list, and are given only where an element's atoms differ by 0.05 e or more.", "A Bader charge is not an oxidation state: in a salt it's usually smaller, and in an alloy it also counts how the atoms share the space.", "Our own script averages the atoms' charges, and gives any maximum of the density on a bond between two like atoms of a non-metal or metalloid to those atoms.", "The values leave out spin–orbit coupling.", "The remaining notes are on the crystal's structure and ground state.", "The gap in r²SCAN is typically 20 to 30% too narrow, by our tests."], "structure": {"cell": {"a": 7.901, "b": 8.522, "c": 11.531}, "sites": [["Na", "4a", 0, 0, 0], ["Na", "4c", 0.25, 0.25, 0.25], ["In", "4d", 0.25, 0.25, 0.75], ["Ac", "4b", 0, 0, 0.5], ["S", "8h", 0, 0.0356, 0.7561], ["S", "8i", 0.2443, 0.25, 0.9917]], "relaxed_in": "r²SCAN", "starting_structure": "a calculated one from the Alexandria database"}, "values": {"mean_charges_e": {"Na": 0.86, "In": 1.42, "Ac": 2.06, "S": -1.3}, "charges_of_unlike_sites_e": {"S1": -1.24, "S2": -1.37}, "mean_basin_volumes_Å3": {"Na": 9.8, "In": 16.3, "Ac": 24.0, "S": 33.6}}, "ground_state": {"method": "r²SCAN", "program": "our DFT code", "energy_above_hull_meV_per_atom": 70, "magnetic_order": "none"}, "run_times": {"this_property": ["Our DFT code, r²SCAN single point with Bader charges (16 atoms, 5×5×5 k-mesh): 53 s on 4 vCPUs (Intel Xeon)."]}}